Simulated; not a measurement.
{"formula": "YCo2Al10", "space_group": "Cmcm", "property": "Bader charges", "method": {"name": "r²SCAN, with Bader's analysis of the density", "program": "our DFT code", "known_error": "In our tests on over 100 crystals, our DFT code's and VASP's mean charges of an element differed by 0.01 e in the median, and by about 0.3 e at most, in perchlorates, where our DFT code's match a calculation with all the electrons."}, "notes": ["Sites are numbered by element in the order of the structure's list, and are given only where an element's atoms differ by 0.05 e or more.", "A Bader charge is not an oxidation state: in a salt it's usually smaller, and in an alloy it also counts how the atoms share the space.", "Our own script averages the atoms' charges, and gives any maximum of the density on a bond between two like atoms of a non-metal or metalloid to those atoms.", "Electrons between the atoms, as in an electride, count as an atom's unless the density has a maximum there.", "The remaining notes are on the crystal's structure and ground state.", "r²SCAN puts the magnetic metals Cr, Fe and Co too low in energy beside many of their compounds, so one that has been made can seem unstable, most of all where that element is among its competing phases."], "structure": {"cell": {"a": 8.825, "b": 10.083, "c": 8.897}, "sites": [["Y", "4c", 0, 0.1255, 0.25], ["Co", "8d", 0.25, 0.25, 0], ["Al", "8e", 0.2252, 0, 0], ["Al", "8f", 0, 0.1577, 0.5983], ["Al", "8f", 0, 0.3765, 0.052], ["Al", "8g", 0.149, 0.6269, 0.25], ["Al", "8g", 0.2298, 0.3625, 0.25]], "relaxed_in": "r²SCAN", "starting_structure": "a guess, made by putting other elements into another crystal's structure, and relaxing or resizing it with learned potentials"}, "values": {"mean_charges_e": {"Y": 1.52, "Co": -3.52, "Al": 0.55}, "charges_of_unlike_sites_e": {"Al1": 0.75, "Al2": 0.46, "Al3": 0.54, "Al4": 0.39, "Al5": 0.63}, "mean_basin_volumes_Å3": {"Y": 15.4, "Co": 26.1, "Al": 13.0}}, "ground_state": {"method": "r²SCAN", "program": "our DFT code", "energy_above_hull_meV_per_atom": 2, "magnetic_order": "none"}, "run_times": {"this_property": ["Our DFT code, r²SCAN single point with Bader charges (26 atoms, 240 k-points): 89 s on 16 vCPUs (AMD EPYC)."]}}